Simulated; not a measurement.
{"formula": "W4Co2C", "space_group": "Fd-3m", "property": "electron–phonon coupling and superconductivity", "method": {"name": "An attempt at harmonic phonons and their coupling to the electrons by linear response in r²SCAN, without spin–orbit coupling, and then at the isotropic Eliashberg equations, with an assumed μ* of 0.13, the conventional value (arXiv:cond-mat/9604124), which we take at the phonons' root mean square energy", "program": "dft", "known_error": "In our tests on 39 superconductors it gave 0.3 to 5.5 times the measured transition temperature, and typically 1.3 times, on 20 its λ was typically 1.5 times the value inferred from experiment, and a few metals that hardly superconduct, or don't, got transitions of up to 12 K."}, "notes": ["Spin–orbit coupling is left out, which may matter with W.", "The remaining notes are on the crystal's structure and ground state.", "r²SCAN puts the magnetic metals Cr, Fe and Co too low in energy beside many of their compounds, so one that has been made can seem unstable, most of all where that element is among its competing phases.", "r²SCAN can give a metal moments that are too large, or that the real one lacks, and can choose the wrong order."], "caution": "Some of these results are doubtful; see the notes after them.", "values": {"electron_phonon_coupling_lambda": null, "superconducting_temperature_K": null}, "structure": {"origin_choice": 2, "cell": {"a": 11.253}, "sites": [["W", "16c", 0, 0, 0], ["W", "48f", 0.4347, 0.125, 0.125], ["Co", "32e", 0.206, 0.206, 0.206], ["C", "16d", 0.5, 0.5, 0.5]], "relaxed_in": "r²SCAN", "starting_structure": "a calculated one from the Materials Project"}, "ground_state": {"method": "r²SCAN", "program": "dft", "energy_above_hull_meV_per_atom": 50, "magnetic_order": "ferromagnetic"}, "notes_on_the_results": {"notes": ["No value is given. The ground state has moments, which a run in PBEsol didn't keep, and this calculation is of the crystal without them.", "The run's numbers follow all the same. They may be far off.", "The DFT code relaxed the crystal again in r²SCAN, where its volume is 0.5% smaller. Linear response gave its harmonic phonons and their coupling to the electrons, on a mesh that stands for a supercell 11 Å wide. The electrons' smearing of 0.4 eV, with which the phonons were calculated, can hide a weak charge-density wave. For the sums over the Fermi surface, the phonons and their coupling were interpolated onto a much denser mesh.", "Coupling: λ = 0.60, with 0.83 states per eV per atom at r²SCAN's Fermi level. The density of states is averaged over much less than 0.1 eV, and a mean over that range differs from it. The phonons that couple have a logarithmic mean of 18.5 meV and a root mean square of 24.6 meV, so λ⟨ω²⟩ = 360 meV². That product goes inversely as the mass of the atoms that move, so it weighs light atoms most, and compares the strength of scattering only between crystals of like masses. The highest phonon is 89.4 meV.", "Phonons under 16.4 meV give half of λ. By wavevector, the 42% of the zone that couples most strongly gives half. The three lowest of the 84 branches give 5%. By the atoms that move, W gives 0.40, Co gives 0.18 and C gives 0.02.", "Transition: the isotropic Eliashberg equations give 3.1 K with an assumed repulsion of μ* = 0.13 at the phonons' root mean square energy, 4.5 K with 0.10 and 2.0 K with 0.16. McMillan's formula gives 3.4 K, and Allen and Dynes's 3.5 K.", "The anisotropic equations, which let the gap vary over the Fermi surface as it can in a clean crystal, and follow the density of states away from the Fermi level, give 3.4 K. At a quarter of that temperature, the middle 90% of the states at the Fermi level have gaps of 0.46 to 0.58 meV, a spread of 22% of their mean.", "The coupling makes the electrons 1 + λ = 1.60 times as heavy, and with that their heat capacity over the temperature is γ = 21.98 mJ/(mol K²) per formula unit. The bands alone give a plasma energy of E = 2.0 eV and a Fermi speed of v = 0.15 × 10⁶ m/s, in the mean over directions. Without defects, the London penetration depth is then ħc√(1 + λ)/E = 123 nm. Mitrović's fit gives a superconducting gap of Δ = 0.472 meV for the isotropic transition, and so a coherence length of ħv/(πΔ(1 + λ)) = 42.9 nm.", "With an eighth of the points on the mesh for the Fermi surface, λ comes out 2% lower, and the transition 0.2 K lower. The density of states on the mesh for the Fermi surface is 7% above the converged one, so λ is probably about as much too high. The figure that is given for the states at the Fermi level is the converged one, and not the mesh's. There were 2 runs, in which the phonons' mesh, the k-points and the Fermi surface's mesh stood for supercells of the following widths. At 11, 34 and 90 Å, the Fermi surface wasn't well resolved, and λ was 0.59. The run at 11, 34 and 135 Å gave this result. The phonons' own mesh wasn't refined. At q = (0.5, 0.5, 0.5) in the reciprocal axes of the cell that is given, where a distortion would double the primitive cell, the phonons are merely interpolated, so an instability there could be missed."]}, "run_times": {"this_property": ["r²SCAN single point (28 atoms, 3×3×3 k-mesh): 9 s on 4 vCPUs (AMD EPYC).", "r²SCAN single point (28 atoms, 7×7×7 k-mesh): 13 s on 16 vCPUs (AMD EPYC).", "r²SCAN relaxation (28 atoms, 5×5×5 k-mesh, 6 steps): 15 s on 16 vCPUs (AMD EPYC).", "r²SCAN DFPT electron–phonon coupling with its ground state, Boltzmann resistivity and Eliashberg equations, 2 runs (28 atoms, 108 k-points, 4-point q-mesh): 76 min (2,048-point fine k- and q-mesh) and 2.7 h (6,912-point fine k- and q-mesh) on 60 vCPUs (Intel Xeon).", "Together these used 238 vCPU-hours."]}}